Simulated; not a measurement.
{"formula": "MgRuO4", "space_group": "P2/c", "property": "surface energy and band edges", "of": {"face": "(0 0 1)", "termination": "half a plane of O, with half a plane of O at 0.71 Å, O at 0.86 Å, MgRu at 1.58 Å, O at 2.31 Å, O at 2.49 Å, O at 3.20 Å and O at 3.38 Å beneath it as cut"}, "method": {"name": "r²SCAN on a slab, with HSE06 for the band edges that are marked so", "program": "dft", "known_error": "Magnets with a gap are untested, and on ten faces of other crystals ionisation energies were on average 0.8 eV too low in r²SCAN and 0.4 eV off in HSE06, and up to 1.7 and 1.1 too low."}, "notes": ["The slab was started in the crystal's magnetic order, and no other was tried at the face.", "The band edges given are the crystal's own.", "The surface stress is rough: in our test on one face of a metal, it went from 0.8 to 1.9 N/m with the mesh and the thickness.", "The moments are sizes, for each element's outermost atoms, however deep those lie. Each is within a sphere whose radius is about 0.4 of its atom's shortest bond, so a change in that bond at the face changes the value by that alone.", "The cut isn't flat, but goes round some atoms.", "The cut breaks 11.8 Mg–O (2.05 to 2.07 Å) and 7.8 Ru–O (1.99 to 2.09 Å) bonds per nm², for the two new faces together.", "The slab's atoms weren't shaken in DFT, so any distortion that orders the orbitals at the face may have been missed. In our tests with a U on six faces whose ions have a choice of orbitals, shaking lowered two surface energies, by 12 and 23%.", "The slab is bare and stoichiometric. A learned potential (PET-OMat) chose its cut and starting positions, from which r²SCAN relaxed it, with its middle held. A reconstruction may have been missed.", "The remaining notes are on the crystal's structure and ground state.", "r²SCAN can choose the wrong magnetic order, or give one to a crystal that really has none."], "caution": "Some of these results are doubtful; see the notes after them.", "structure": {"cell": {"a": 4.637, "b": 5.502, "c": 5.048, "beta": 92.88}, "sites": [["Mg", "2e", 0, 0.1655, 0.25], ["Ru", "2f", 0.5, 0.6623, 0.25], ["O", "4g", 0.236, 0.1328, 0.6066], ["O", "4g", 0.2881, 0.3834, 0.0701]], "relaxed_in": "r²SCAN", "starting_structure": "a calculated one from the Open Quantum Materials Database", "slab": {"atoms": 192, "thickness_A": 20.2, "surface_cell": {"a": 5.5, "b": 18.55, "gamma": 90.0}}}, "values": {"surface_energy_J_per_m2": 1.08, "ionisation_energy_eV": 6.27, "electron_affinity_eV": 6.06, "ionisation_energy_hse06_eV": 8.16, "electron_affinity_hse06_eV": 6.77, "work_function_eV": 6.07, "gap_at_face_eV": 0.0, "tensile_surface_stress_averaged_over_directions_N_per_m": -0.4, "outer_atoms_move_out_from_slab_middle_A": {"O": -0.19}, "moment_within_spheres_of_topmost_atoms_μB": {"Ru": 0.6}, "their_moment_within_spheres_in_the_crystal_μB": {"Ru": 0.82}}, "ground_state": {"method": "r²SCAN", "program": "dft", "energy_above_hull_meV_per_atom": 43, "magnetic_order": "antiferromagnetic"}, "notes_on_the_results": {"notes": ["The slab has no gap. That may be because its faces have states of their own, but also because its d or f electrons have filled other orbitals than in the crystal, so all its values are doubtful.", "HSE06 was run on a mesh that is coarse for a slab with no gap, so its band edges are less sure.", "HSE06 changes the step in potential across the face by 0.9 eV, far more than usual, so its band edges are less sure.", "The remaining notes are on the crystal's structure and ground state.", "In its magnetic order, a distortion shifts atoms by up to 0.07 Å, which is averaged out in the structure that is given.", "Without a U, the gap in r²SCAN of a compound with moments on an open d shell can be several times too narrow.", "The ground state leaves out spin–orbit coupling, which is strong on Ru, and can change or remove the moments, and with them the order and any gap."]}, "run_times": {"this_property": ["The learned potential PET-OMat, first guess at the structure, which DFT may not use (48 atoms): 12 s on 4 vCPUs (Intel Xeon).", "The learned potential PET-OMat, screening and relaxations of candidate slabs, 6 runs: from 10 s (at most 96 atoms) to 18 min (at most 200 atoms, 8 faces) on 16 vCPUs, summing to 29 min.", "r²SCAN relaxation in a fixed cell, 10 runs (spin-polarised, cell with vacuum): from 2.1 min (96 atoms, 9 k-points, 7 steps) to 22 min (192 atoms, 14 k-points, 7 steps) on 16 vCPUs, summing to 96 min.", "r²SCAN relaxation in a fixed cell, 2 runs (240 atoms, 12 k-points, spin-polarised, cell with vacuum): 16 min (7 steps) and 21 min (9 steps) on 32 vCPUs (Intel Xeon).", "r²SCAN single point, 13 runs (spin-polarised): from 75 s (96 atoms, 4 k-points, cell with vacuum) to 24 min (192 atoms, 30 k-points, cell with vacuum) on 16 vCPUs, summing to 96 min.", "r²SCAN single point, 2 runs (240 atoms, 24 k-points, spin-polarised, cell with vacuum): 21 to 22 min each on 32 vCPUs (Intel Xeon).", "r²SCAN single point with band energies, 3 runs (spin-polarised): from 13 s (48 atoms, 16 k-points, bands at 1 k-point) to 14 min (144 atoms, 36 k-points, bands at 14 k-points, cell with vacuum) on 16 vCPUs, summing to 14 min.", "r²SCAN single point with band energies, 2 runs (240 atoms, 24 k-points, bands at 14 k-points, spin-polarised, cell with vacuum): 20 to 31 min each on 32 vCPUs (Intel Xeon).", "HSE06 single point with band energies (48 atoms, 16 k-points, bands at 2 k-points, spin-polarised): 68 s on 32 vCPUs (AMD EPYC).", "HSE06 single point, unfinished (96 atoms, 4 k-points, spin-polarised, cell with vacuum): 7.5 h on 32 vCPUs (Intel Xeon).", "HSE06 single point, 3 runs (144 atoms, spin-polarised, cell with vacuum): from 34 min (4 k-points) to 61 min (8 k-points) on 32 vCPUs (Intel Xeon), summing to 2.4 h.", "Together these used 448 vCPU-hours.", "These runs were for 4 cuts of its faces together."]}}